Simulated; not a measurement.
{"formula": "Mo4SnGeC2", "space_group": "P-6m2", "property": "orbital make-up of the electronic states", "method": {"name": "r²SCAN, with Löwdin's projections of the states", "program": "our DFT code", "known_error": "In our tests on 61 crystals, our DFT code and VASP agreed within 0.05 eV on a centre and 1 point on a share nine times in ten, but another choice of orbitals often changes a share by 10 to 60% of itself, and typically moves a centre by 0.1 eV, or by 0.3 for an early metal's d and 0.7 for a metal's p."}, "notes": ["Our DFT code projects the states on free atoms' orbitals, made orthogonal by Löwdin's method, and our own script averages over energy, so counts and shares are approximate.", "A shell's centre is the mean energy of the middle 80% of its filled states, over all its element's atoms, and its marks are the means around their 10% and 90% points. Its count includes its share of the bonds, so a formally empty shell has one too.", "Energies are from the Fermi level, and states are counted down to −17 eV. A shell may have gaps between its marks, so its centre is a mean and needn't be a level. Weight in a distant band can pull a mark far out, and the centre too.", "Densities of states are of both spins, and are converged to about 5%, except beside narrow peaks and in dips. Those at the Fermi level are averaged over about 0.1 eV, so beside a steep edge they take in its tail.", "The rest of the states lies in shells that aren't named, such as most elements' outer s, or in no orbital, as between the atoms. Most metals' empty p shells aren't projected on, so their neighbours' counts and shares take in part of that weight.", "These states are calculated without spin–orbit coupling, which would split Sn 5p.", "The remaining notes are on the crystal's structure and ground state.", "r²SCAN puts grey tin, the reference for Sn, about 0.1 eV per atom too far below white tin, the metal (against the real difference in Mehl et al., arXiv:2010.07168). So a metal's formation energy can be about 0.1 eV too high for each Sn atom, as our fit to measured intermetallics also finds, with a wide scatter. That changes its energy above the hull only where elemental Sn is a competing phase."], "values": {"filled_shells": {"Mo 4d": {"electrons_per_atom": 5.2, "centre_eV": -3.55, "lower_mark_eV": -8.0, "upper_mark_eV": -0.6}, "Sn 5s": {"electrons_per_atom": 1.4, "centre_eV": -8.03, "lower_mark_eV": -10.8, "upper_mark_eV": -3.3}, "Sn 5p": {"electrons_per_atom": 2.6, "centre_eV": -4.05, "lower_mark_eV": null, "upper_mark_eV": -1.3}, "Ge 4s": {"electrons_per_atom": 1.4, "centre_eV": -9.44, "lower_mark_eV": -11.2, "upper_mark_eV": -5.3}, "Ge 4p": {"electrons_per_atom": 2.7, "centre_eV": -3.87, "lower_mark_eV": -7.6, "upper_mark_eV": -1.3}, "C 2p": {"electrons_per_atom": 3.1, "centre_eV": -5.59, "lower_mark_eV": -6.9, "upper_mark_eV": -3.4}}, "states_at_the_fermi_level_per_eV_per_atom": 0.56, "mean_states_per_eV_per_atom_in_ranges_from_the_fermi_level": {"−1.5 to 0 eV": 0.5, "−0.3 to 0 eV": 0.54, "0 to 0.3 eV": 0.53, "0 to 1.5 eV": 0.75}, "shares_at_the_fermi_level_percent": {"Mo 4d": 81, "Sn 5p": 5, "C 2p": 5, "Ge 4p": 4, "Sn 5s": 1, "the rest": 4}, "states_at_the_fermi_level_per_eV_per_atom_of_its_element": {"Mo 4d": 0.91, "Sn 5s": 0.054, "Sn 5p": 0.21, "Ge 4s": 0.018, "Ge 4p": 0.18, "C 2p": 0.1}}, "structure": {"cell": {"a": 3.18, "c": 12.808}, "sites": [["Mo", "2g", 0, 0, 0.3511], ["Mo", "2h", "1/3", "2/3", 0.1807], ["Sn", "1a", 0, 0, 0], ["Ge", "1d", "1/3", "2/3", 0.5], ["C", "2i", "2/3", "1/3", 0.2608]], "relaxed_in": "r²SCAN", "starting_structure": "a calculated one from the Open Quantum Materials Database"}, "ground_state": {"method": "r²SCAN", "program": "our DFT code", "energy_above_hull_meV_per_atom": 117, "magnetic_order": "none"}, "notes_on_the_results": {"notes": ["Part of Sn 5p lies far down, among the s bands, which pull its lower mark down to −8.6 eV, so that isn't given as a value.", "Within 1.5 eV of the Fermi level the density of states, per eV and atom and averaged over about 0.1 eV, is highest (0.95) at +1.15 eV. Within 1.5 eV of the Fermi level it is lowest (0.36) at −1.25 eV."]}, "run_times": {"this_property": ["Our DFT code, r²SCAN single point with density of states (8 atoms, 507 k-points, 2,880-point k-mesh for the density of states): 41 s on 4 vCPUs (AMD EPYC)."]}}